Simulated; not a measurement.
{"formula": "NaLuS2", "space_group": "R-3m", "property": "point defect", "of": {"defect": "Ni on Lu's site"}, "method": {"name": "HSE06 supercell at one k-point, with the atoms held where r²SCAN left them after a search in PBEsol, and corrected for its size", "program": "VASP 6.6.1, with our DFT code for the band gap and the permittivities, and pydefect 0.10.1 for the correction", "known_error": "Twelve levels of V to Ni in five semiconductors, none an oxide or halide, lay 0.2 eV too near the valence band on average and up to 0.75."}, "notes": ["Charges from +1 to −3 were calculated, in a supercell of 48 atoms whose images lie 10.4 Å apart. There, at one mean-value k-point, away from Γ, VASP relaxed 24 defect structures with PBEsol, and then, with r²SCAN, the best at each charge that the defect held. A relaxation stops, often at its first step in the second functional, once it is predicted to gain under 4 meV more in the first or 8 meV in the second, and that gain is counted. One that runs out of steps may have up to 50 meV left. The size correction (after Kumagai and Oba) uses a static permittivity of 8.2 to 14.1 by axis.", "VASP then ran HSE06 on five of the defect's structures and on the perfect cell, with the atoms held. Those are the states that were stable in r²SCAN or might become so, with any other spin that lay lowest in PBEsol but that neither of the two could hold, and the hybrid hasn't tested any other charge. The valence-band top is the perfect cell's highest level, moved by r²SCAN's step from its k-point to the true top, and the gap of 3.3 eV is HSE06's by our DFT code.", "Only the nearest neighbours are listed, so longer bonds may be left out.", "The remaining notes are on the crystal's structure and ground state.", "The gap in r²SCAN is typically 20 to 30% too narrow, by our tests."], "caution": "Some of these results are doubtful; see the notes after them.", "structure": {"cell": {"a": 3.886, "c": 19.825}, "sites": [["Na", "3a", 0, 0, 0], ["Lu", "3b", 0, 0, 0.5], ["S", "6c", 0, 0, 0.2414]], "relaxed_in": "r²SCAN", "starting_structure": "a measured one from the Crystallography Open Database"}, "values": {"host_band_gap_eV": 3.28, "stable_charges": [1, 0, -1, -2], "transition_levels": [{"charges": "+1/0", "above_valence_band_eV": 0.33, "below_conduction_band_eV": 2.94}, {"charges": "0/-1", "above_valence_band_eV": 0.61, "below_conduction_band_eV": 2.67}, {"charges": "-1/-2", "above_valence_band_eV": 3.04, "below_conduction_band_eV": 0.24}]}, "ground_state": {"method": "r²SCAN", "program": "our DFT code", "energy_above_hull_meV_per_atom": 0, "magnetic_order": "none"}, "notes_on_the_results": {"notes": ["As the Fermi level rises through the gap, the defect's charge goes from +1 to 0, then −1, then −2. (+1/0) lies 0.33 eV above the valence-band top and 2.94 eV below the conduction-band bottom. (0/−1) lies 0.61 eV above the valence-band top and 2.67 eV below the conduction-band bottom. (−1/−2) lies 3.04 eV above the valence-band top and 0.24 eV below the conduction-band bottom.", "Counting from the valence-band top, the study from r²SCAN's energies, in the same gap, has (+1/0) at 0.70 eV; (0/−1) at 0.95 eV; (−1/−2) at 2.95 eV.", "At a charge of −1, with two unpaired electrons and 86% of the atoms' spin on one Ni, it has 6 S at 2.56 to 2.62 Å, where Lu had 6 S at 2.69 Å. At a charge of −2, with one unpaired electron and 96% of the atoms' spin on one Ni, it has 3 S at 2.25 to 2.28 Å, where Lu had 6 S at 2.69 Å (of which 3 S are now 3.59 to 3.71 Å away), and lies 1.2 Å off the site. At a charge of 0, with one unpaired electron and 76% of the atoms' spin on one Ni, it has 6 S at 2.39 to 2.69 Å, where Lu had 6 S at 2.69 Å. At a charge of +1, it has 6 S at 2.38 Å, where Lu had 6 S at 2.69 Å.", "Where Ni has a partly filled d or f shell, its levels are less sure, since its structures and spins come from semilocal functionals, and a hybrid too can misplace such a shell. That near the conduction-band bottom, and at so high a charge, (−1/−2) may not lie in the gap at all, given the error of the correction for the cell's size.", "HSE06 often makes so wide a gap too narrow, by a few tenths of an eV or, in the widest, by over 2 eV, so levels may lie further from one edge or both than is given, and one just inside the true gap may be missed."]}, "run_times": {"this_property": ["Our DFT code, r²SCAN single point (4 atoms, 108 k-points): 4 s on 4 vCPUs (Intel Xeon).", "Our DFT code, HSE06 single point (4 atoms, 108 k-points): 8 s on 16 vCPUs (AMD EPYC).", "Our DFT code, r²SCAN single point with band energies (4 atoms, 256 k-points, bands at 4 k-points): 8 s on 4 vCPUs (Intel Xeon).", "Our DFT code, r²SCAN DFPT Γ-point phonons, permittivity and Born charges with their ground state (4 atoms, 108 k-points, further k-points of its own for the field's response): 42 s on 4 vCPUs (Intel Xeon).", "pydefect, finite-size charge corrections, 28 runs: 1 to 4 s each on 4 vCPUs, summing to 78 s.", "Its runs, timed or not, include those on the perfect crystal, and the semilocal search for the defect's structures."]}}